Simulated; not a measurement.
{"material": "amorphous SiO₂/largely crystalline HfO₂ with an oxide layer of 50% Bi and 50% La", "family": "dipole layers between amorphous silica and largely crystalline hafnia", "design": {"dopant": "La", "codopant": "Bi", "share": 50}, "added_cations_1e14_per_cm2": {"Bi": 3.63, "La": 3.63}, "method": "Learned potentials made this structure. NEP89 quenched the two films, and PET-MAD relaxed them, and then, with every mass set to 25 u, melted the middle of the stack at 5000 K, held it at 3200 K for 4.5 ps, cooled it to 1400 K in 9 ps and then to 100 K, and relaxed it. r²SCAN at 500 eV (PAW, Γ point, dipole correction) then relaxed it for up to 12 steps, towards 0.12 eV/Å. Atoms tagged 0 stayed where the potentials put them, and those tagged 2 moved as one body. The undoped stacks' and crystalline oxides' values were calculated beforehand in the DFT code, with the same PAW files. A threshold shift is the vacuum step of a blank, which is the same stack with a layer of HfO₂, less this stack's.", "check_against_measurements": "This method missed its check: for six elements, differences between mean shifts were 0.32 V off, where 0.25 was allowed and predicting no change gives 0.44. That supports a large change's direction, and not its size. The other quantities are unchecked. No measured shift was compared for Bi.", "limits": "There is no silicon channel, gate metal or fixed charge, and the layer was put at the interface by hand. The potentials have no explicit long-range electrostatics. PET-MAD's energies favour large dipoles more than r²SCAN's do, so it probably exaggerates differences between layers. The slab's free faces can set its gap. The melt's height is fixed by an assumed volume for each oxide, which the added thickness mostly repeats.", "note": "This is one small glass. Its step scatters from glass to glass by 0.6 to 1.2 V, depending on the layer, so only the mean of many is a prediction. A state's shares are as the DFT code divides it among the atoms, and another division would give other shares.", "zero_of_the_shifts": "The blank only adds HfO₂ to HfO₂, which should shift nothing, yet its vacuum step lies 0.26 ± 0.05 V from that of the stack with no layer, for an unknown cause. So the zero of these shifts is unsure by about that much, and those from the blank were mostly more negative than the measured ones.", "threshold_shift_of_all_cells_V": {"mean": -0.727, "standard_error": 0.077, "cells": 128, "mean_from_the_stack_with_no_layer": -0.463}, "r2SCAN": {"vacuum_step_hafnia_less_silica_eV": -0.203, "slab_gap_eV": 2.685, "highest_filled_state_shares": {"O": 0.94, "Si": 0.0, "Hf": 0.04, "La": 0.0, "Bi": 0.01}, "lowest_empty_state_shares": {"O": 0.43, "Si": 0.04, "Hf": 0.01, "La": 0.12, "Bi": 0.41}, "threshold_shift_V": -1.259, "largest_force_left_eV_per_angstrom": 0.11, "dopants": {"Bi": {"effective_coordination_number": 3.85, "oxygen_bond_angstrom": 2.224, "share_of_its_oxygens_on_Si": 0.5, "share_of_its_oxygens_on_Hf": 0.44}, "La": {"effective_coordination_number": 5.94, "oxygen_bond_angstrom": 2.487, "share_of_its_oxygens_on_Si": 0.5, "share_of_its_oxygens_on_Hf": 0.55}}, "Si_O_Si_bridges": 40, "oxygens_on_one_Si": 16, "O_O_bonds": 0}, "structure_from_the_learned_potentials": {"cell_angstrom": [10.5, 10.5, 30.0], "elements": "O Si O O O O O O O O O O O Si Si Si O O Si Si O O O O Si Si O Si Si O Si O Si O O O O Si O Si Si O O O Si O O O O O Si O O O O O O O Si O Si O Si O O Si Si Si Si O O O Hf O O Hf Hf O O O O O O O O O O O O Hf O O O Hf O Hf O O O O O O Hf O Hf O O Hf Hf Hf O O Hf O O O Hf Hf O O O O Hf O Hf Hf O Hf O Hf O Hf O O Hf Hf O O O Hf O O O Hf La Bi O O Bi La O O Bi O O Bi O La O O O O O La", "tags": "01100111000100001100110111110001100100111000001010010110000111100011001111121122222111212221111211212221112211212222112211212122112221122211121211111111111111111111", "positions_angstrom": [[9.02, 7.674, 6.298], [6.466, 1.186, 11.0], [0.589, 7.635, 10.279], [6.569, 7.898, 8.907], [5.704, 0.952, 7.949], [1.932, 0.174, 13.156], [5.091, 0.909, 11.8], [2.825, 1.77, 9.716], [7.184, 9.766, 6.36], [5.627, 4.313, 5.732], [6.888, 3.154, 7.616], [2.963, 6.698, 11.278], [9.786, 10.264, 6.257], [10.114, 6.482, 6.636], [3.222, 9.884, 6.578], [6.782, 3.162, 5.988], [0.058, 8.884, 12.423], [3.391, 0.145, 15.461], [4.653, 4.762, 6.997], [9.652, 3.538, 6.272], [5.845, 6.088, 10.651], [9.823, 6.291, 12.099], [3.261, 10.345, 8.13], [4.252, 4.275, 11.606], [5.751, 6.829, 14.378], [1.822, 6.607, 10.106], [1.759, 10.068, 10.574], [9.947, 7.769, 11.384], [9.175, 4.836, 8.894], [6.327, 1.685, 5.497], [5.993, 0.391, 6.425], [7.062, 10.346, 10.258], [0.894, 10.244, 11.957], [0.166, 2.249, 6.131], [3.303, 5.57, 6.573], [8.363, 0.083, 15.025], [5.41, 5.811, 7.963], [2.508, 6.942, 6.99], [2.55, 2.435, 14.282], [3.63, 5.627, 12.329], [7.663, 8.953, 9.591], [2.224, 7.022, 8.582], [3.272, 8.268, 6.497], [9.987, 6.098, 8.228], [8.67, 9.215, 6.788], [1.891, 0.118, 5.956], [8.508, 8.217, 10.802], [4.352, 3.371, 7.834], [10.417, 3.76, 12.697], [10.084, 5.055, 5.825], [0.534, 0.724, 6.66], [9.401, 4.27, 10.394], [1.067, 7.062, 6.278], [10.312, 0.916, 11.774], [6.326, 8.348, 14.379], [8.748, 9.251, 8.41], [8.274, 3.358, 5.416], [9.363, 3.619, 7.855], [5.638, 2.512, 8.422], [7.14, 5.94, 14.048], [2.123, 3.542, 17.392], [5.994, 2.468, 10.001], [10.425, 4.829, 11.521], [4.597, 10.316, 5.857], [0.81, 0.624, 8.289], [6.348, 6.304, 9.163], [3.359, 3.854, 14.613], [2.219, 0.864, 14.635], [2.168, 0.381, 9.179], [7.698, 5.417, 9.158], [7.515, 2.032, 11.957], [1.233, 5.124, 10.562], [0.422, 7.688, 18.111], [9.066, 8.227, 18.919], [8.69, 0.867, 19.43], [2.017, 0.781, 24.151], [2.038, 9.845, 20.361], [7.494, 8.739, 16.88], [3.766, 7.18, 24.583], [3.766, 9.987, 24.524], [7.265, 9.989, 24.531], [7.268, 1.93, 24.582], [3.767, 4.737, 24.529], [1.862, 7.283, 19.406], [7.264, 3.515, 20.896], [3.907, 6.039, 20.306], [9.006, 4.784, 22.575], [3.702, 8.843, 20.989], [9.015, 7.505, 22.768], [9.016, 0.783, 24.154], [5.515, 10.032, 22.57], [7.224, 8.978, 20.854], [2.34, 1.237, 20.463], [5.37, 9.631, 20.323], [0.751, 9.932, 18.578], [2.017, 6.032, 24.156], [2.402, 4.417, 18.717], [7.05, 1.549, 17.284], [9.005, 10.033, 22.569], [2.736, 2.048, 17.698], [7.264, 4.74, 24.537], [5.515, 4.784, 22.574], [5.518, 0.782, 24.155], [7.85, 6.067, 16.901], [5.564, 4.869, 20.303], [0.331, 3.745, 20.861], [3.766, 1.928, 24.581], [0.267, 3.368, 23.056], [9.554, 4.865, 17.013], [1.741, 5.375, 20.544], [2.014, 4.779, 22.573], [7.431, 6.081, 20.172], [3.768, 8.618, 23.052], [2.017, 2.253, 22.764], [5.517, 7.505, 22.77], [2.014, 10.028, 22.568], [2.304, 10.261, 17.2], [9.22, 4.962, 20.456], [0.264, 9.987, 24.521], [0.267, 7.18, 24.581], [3.559, 10.172, 18.765], [8.559, 3.697, 18.546], [0.267, 8.617, 23.051], [0.576, 3.442, 16.955], [7.266, 3.373, 23.058], [9.045, 9.676, 20.338], [7.268, 7.181, 24.584], [3.767, 3.369, 23.055], [0.291, 9.062, 20.999], [7.216, 2.266, 19.231], [0.268, 1.928, 24.58], [9.015, 6.034, 24.159], [5.519, 2.255, 22.769], [4.945, 3.667, 14.419], [7.231, 7.238, 18.458], [5.518, 6.033, 24.159], [9.017, 2.257, 22.767], [0.265, 4.738, 24.526], [5.468, 3.356, 18.794], [3.81, 2.093, 19.505], [3.953, 3.488, 20.923], [2.016, 7.502, 22.766], [0.103, 6.273, 21.12], [7.266, 8.622, 23.055], [9.374, 1.496, 16.83], [3.829, 6.916, 18.266], [5.574, 1.059, 19.942], [10.307, 6.708, 16.345], [3.386, 2.186, 11.673], [8.599, 7.76, 15.087], [0.949, 0.72, 15.656], [4.843, 6.43, 13.052], [6.432, 10.245, 15.854], [1.956, 8.369, 16.9], [5.546, 8.344, 18.789], [9.254, 1.96, 13.24], [2.733, 4.978, 13.555], [6.214, 4.304, 16.438], [5.1, 6.322, 15.74], [3.017, 4.208, 16.171], [8.592, 3.504, 15.802], [10.24, 5.713, 18.732], [5.712, 5.768, 18.37], [6.594, 4.645, 12.103]]}, "structure_after_r2SCAN": {"cell_angstrom": [10.5, 10.5, 30.0], "elements": "O Si O O O O O O O O O O O Si Si Si O O Si Si O O O O Si Si O Si Si O Si O Si O O O O Si O Si Si O O O Si O O O O O Si O O O O O O O Si O Si O Si O O Si Si Si Si O O O Hf O O Hf Hf O O O O O O O O O O O O Hf O O O Hf O Hf O O O O O O Hf O Hf O O Hf Hf Hf O O Hf O O O Hf Hf O O O O Hf O Hf Hf O Hf O Hf O Hf O O Hf Hf O O O Hf O O O Hf La Bi O O Bi La O O Bi O O Bi O La O O O O O La", "tags": "01100111000100001100110111110001100100111000001010010110000111100011001111121122222111212221111211212221112211212222112211212122112221122211121211111111111111111111", "positions_angstrom": [[9.02, 7.674, 6.298], [6.418, 1.165, 10.994], [0.543, 7.641, 10.21], [6.569, 7.898, 8.907], [5.704, 0.952, 7.949], [2.015, 0.189, 12.986], [5.01, 0.931, 11.738], [2.794, 1.792, 9.664], [7.184, 9.766, 6.36], [5.627, 4.313, 5.732], [6.888, 3.154, 7.616], [2.934, 6.786, 11.256], [9.786, 10.264, 6.257], [10.114, 6.482, 6.636], [3.222, 9.884, 6.578], [6.782, 3.162, 5.988], [0.082, 8.882, 12.381], [3.567, 0.06, 15.196], [4.653, 4.762, 6.997], [9.652, 3.538, 6.272], [5.839, 6.086, 10.638], [9.835, 6.324, 12.091], [3.261, 10.345, 8.13], [4.174, 4.333, 11.413], [5.852, 6.795, 14.213], [1.8, 6.636, 10.095], [1.77, 10.01, 10.506], [9.942, 7.785, 11.344], [9.175, 4.836, 8.894], [6.327, 1.685, 5.497], [5.993, 0.391, 6.425], [7.019, 10.336, 10.241], [0.903, 10.24, 11.876], [0.166, 2.249, 6.131], [3.303, 5.57, 6.573], [8.562, 0.08, 14.766], [5.41, 5.811, 7.963], [2.508, 6.942, 6.99], [2.655, 2.402, 14.179], [3.63, 5.664, 12.225], [7.648, 8.958, 9.586], [2.224, 7.022, 8.582], [3.272, 8.268, 6.497], [9.987, 6.098, 8.228], [8.67, 9.215, 6.788], [1.891, 0.118, 5.956], [8.492, 8.234, 10.802], [4.352, 3.371, 7.834], [10.456, 3.786, 12.697], [10.084, 5.055, 5.825], [0.534, 0.724, 6.66], [9.418, 4.287, 10.393], [1.067, 7.062, 6.278], [10.331, 0.905, 11.694], [6.507, 8.275, 14.143], [8.748, 9.251, 8.41], [8.274, 3.358, 5.416], [9.363, 3.619, 7.855], [5.638, 2.512, 8.422], [7.174, 5.818, 13.868], [2.308, 3.386, 17.14], [5.996, 2.476, 9.994], [10.438, 4.845, 11.531], [4.597, 10.316, 5.857], [0.81, 0.624, 8.289], [6.348, 6.304, 9.163], [3.46, 3.835, 14.434], [2.359, 0.811, 14.466], [2.168, 0.381, 9.179], [7.698, 5.417, 9.158], [7.464, 1.976, 11.969], [1.237, 5.155, 10.562], [0.625, 7.535, 17.81], [9.283, 8.066, 18.641], [8.854, 0.709, 19.104], [2.216, 0.618, 23.831], [2.232, 9.685, 20.065], [7.766, 8.67, 16.614], [3.964, 7.016, 24.262], [3.964, 9.823, 24.203], [7.463, 9.825, 24.211], [7.466, 1.767, 24.261], [3.965, 4.574, 24.208], [2.061, 7.134, 19.1], [7.454, 3.361, 20.578], [4.103, 5.879, 20.005], [9.205, 4.62, 22.255], [3.9, 8.681, 20.667], [9.214, 7.342, 22.447], [9.214, 0.62, 23.833], [5.713, 9.868, 22.25], [7.415, 8.823, 20.513], [2.504, 1.085, 20.115], [5.555, 9.495, 20.012], [0.938, 9.787, 18.246], [2.215, 5.868, 23.835], [2.582, 4.144, 18.527], [7.242, 1.435, 16.988], [9.204, 9.869, 22.249], [2.932, 1.889, 17.364], [7.463, 4.576, 24.216], [5.714, 4.62, 22.254], [5.716, 0.619, 23.835], [8.048, 5.949, 16.62], [5.752, 4.721, 20.015], [0.517, 3.593, 20.54], [3.965, 1.764, 24.261], [0.466, 3.205, 22.735], [9.745, 4.74, 16.691], [1.943, 5.239, 20.253], [2.212, 4.616, 22.253], [7.643, 5.94, 19.876], [3.967, 8.454, 22.732], [2.216, 2.09, 22.444], [5.715, 7.341, 22.45], [2.212, 9.865, 22.248], [2.52, 10.087, 16.926], [9.429, 4.813, 20.145], [0.463, 9.824, 24.201], [0.466, 7.016, 24.261], [3.779, 10.026, 18.477], [8.745, 3.533, 18.207], [0.466, 8.453, 22.731], [0.774, 3.316, 16.654], [7.465, 3.21, 22.738], [9.234, 9.529, 20.043], [7.466, 7.018, 24.264], [3.966, 3.205, 22.735], [0.484, 8.914, 20.676], [7.371, 2.122, 18.942], [0.467, 1.765, 24.26], [9.214, 5.87, 23.838], [5.717, 2.092, 22.449], [5.032, 3.663, 14.112], [7.443, 7.119, 18.185], [5.716, 5.869, 23.839], [9.215, 2.093, 22.447], [0.464, 4.574, 24.206], [5.651, 3.215, 18.464], [3.978, 1.96, 19.192], [4.18, 3.312, 20.624], [2.215, 7.339, 22.446], [0.29, 6.128, 20.795], [7.464, 8.459, 22.735], [9.617, 1.353, 16.717], [4.054, 6.798, 17.949], [5.758, 0.92, 19.635], [10.484, 6.596, 16.024], [3.329, 2.261, 11.606], [8.773, 7.614, 14.781], [1.107, 0.584, 15.482], [4.834, 6.437, 12.976], [6.649, 10.171, 15.625], [2.198, 8.197, 16.614], [5.749, 8.211, 18.465], [9.253, 1.92, 13.229], [2.756, 4.957, 13.443], [6.409, 4.21, 16.189], [5.262, 6.325, 15.618], [3.229, 4.169, 16.008], [8.76, 3.394, 15.48], [10.465, 5.555, 18.398], [5.927, 5.631, 18.104], [6.537, 4.51, 12.02]]}, "run_times": ["melt and quench of 2 cells with the learned potential PET-MAD, 64 runs (164 atoms): 2,328 to 7,603 s each on 4 vCPUs (AMD EPYC, Intel Xeon).", "r²SCAN relaxation, 128 runs (164 atoms): 131 to 1,027 s each on 16 vCPUs (AMD EPYC, Intel Xeon).", "HSE06 single point, 4 runs (164 atoms): 417 to 1,067 s each on 16 vCPUs (AMD EPYC, Intel Xeon)."]}